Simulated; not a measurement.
{"formula": "InOCl", "space_group": "Pmmn", "property": "orbital make-up of the electronic states", "method": {"name": "r²SCAN+rVV10, with Löwdin's projections of the states", "program": "our DFT code", "known_error": "In our tests on 61 crystals, our DFT code and VASP agreed within 0.05 eV on a centre and 1 point on a share nine times in ten, but another choice of orbitals often changes a share by 10 to 60% of itself, and typically moves a centre by 0.1 eV, or by 0.3 for an early metal's d and 0.7 for a metal's p."}, "notes": ["Our DFT code projects the states on free atoms' orbitals, made orthogonal by Löwdin's method, and our own script averages over energy, so counts and shares are approximate.", "A shell's centre is the mean energy of the middle 80% of its filled states, over all its element's atoms, and its marks are the means around their 10% and 90% points. Its count includes its share of the bonds, so a formally empty shell has one too.", "What a shell has below the lowest energy that is counted, as in the 2s bands of N, O and F, is left out, so its count can be short.", "Energies are from the valence-band top, and states are counted down to −12 eV, or −17 for In 5s. A shell may have gaps between its marks, so its centre is a mean and needn't be a level. Weight in a distant band can pull a mark far out, and the centre too.", "The shares of the highest filled and the lowest empty state are means over any states that are degenerate with them. Those within 0.3 eV can differ, since a flatter band nearby can outweigh that state.", "The rest of the states lies in shells that aren't named, such as most elements' outer s, or in no orbital, as between the atoms.", "These states are calculated without spin–orbit coupling, which would split In 5p.", "The remaining notes are on the crystal's structure and ground state.", "The gap in r²SCAN+rVV10 is typically 20 to 30% too narrow, by our tests."], "caution": "The crystal's structure or ground state is in some doubt; see the notes after the results.", "structure": {"origin_choice": 2, "cell": {"a": 3.533, "b": 4.077, "c": 8.064}, "sites": [["In", "2a", 0.25, 0.25, 0.1233], ["O", "2b", 0.25, 0.75, 0.0459], ["Cl", "2b", 0.25, 0.75, 0.6535]], "relaxed_in": "r²SCAN+rVV10", "starting_structure": "a calculated one from the Materials Project"}, "values": {"filled_shells": {"In 5s": {"electrons_per_atom": 0.6, "centre_eV": -4.58, "lower_mark_eV": -8.5, "upper_mark_eV": -3.1}, "In 5p": {"electrons_per_atom": 0.8, "centre_eV": -2.6, "lower_mark_eV": -3.9, "upper_mark_eV": -1.3}, "O 2p": {"electrons_per_atom": 4.9, "centre_eV": -1.83, "lower_mark_eV": -4.5, "upper_mark_eV": -0.3}, "Cl 3p": {"electrons_per_atom": 5.3, "centre_eV": -1.54, "lower_mark_eV": -3.5, "upper_mark_eV": -0.5}}, "shares_within_0.3_eV_of_the_valence_band_top_percent": {"O 2p": 86, "Cl 3p": 9, "the rest": 4}, "shares_within_0.3_eV_of_the_conduction_band_bottom_percent": {"In 5s": 59, "Cl 3p": 17, "O 2p": 3, "In 5p": 3, "the rest": 19}, "shares_of_the_highest_filled_state_percent": {"O 2p": 88, "Cl 3p": 8, "the rest": 4}, "shares_of_the_lowest_empty_state_percent": {"In 5s": 63, "Cl 3p": 16, "O 2p": 1, "the rest": 19}}, "ground_state": {"method": "r²SCAN+rVV10", "program": "our DFT code", "energy_above_hull_meV_per_atom": 0, "magnetic_order": "none"}, "notes_on_the_results": {"notes": ["The remaining notes are on the crystal's structure and ground state.", "Learned potentials relaxed some other structures of this formula and put them higher, and DFT didn't calculate them, so one may still be lower."]}, "run_times": {"this_property": ["Our DFT code, r²SCAN+rVV10 single point with density of states (6 atoms, 126 k-points, 1,568-point k-mesh for the density of states): 8 s on 16 vCPUs (AMD EPYC)."]}}